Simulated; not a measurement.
{"formula": "C10H4Cl5NO2S", "space_group": "P-1", "property": "Bader charges", "method": {"name": "r²SCAN+rVV10, with Bader's analysis of the density", "program": "our DFT code", "known_error": "In our tests on over 100 crystals, our DFT code's and VASP's mean charges of an element differed by 0.01 e in the median, and by about 0.3 e at most, in perchlorates, where our DFT code's match a calculation with all the electrons."}, "notes": ["Sites are numbered by element in the order of the structure's list, and are given only where an element's atoms differ by 0.05 e or more.", "A Bader charge is not an oxidation state: in a salt it's usually smaller, and in an alloy it also counts how the atoms share the space.", "Our own script averages the atoms' charges, and gives any maximum of the density on a bond between two like atoms of a non-metal or metalloid to those atoms.", "The remaining notes are on the crystal's structure and ground state.", "In a crystal of molecules, the gap in r²SCAN+rVV10 was typically 35 to 45% narrower than by G₀W₀ in our tests."], "structure": {"cell": {"a": 6.561, "b": 10.566, "c": 10.671, "alpha": 68.87, "beta": 84.59, "gamma": 79.82}, "sites": [["C", "2i", 0.003, 0.3168, 0.022], ["C", "2i", 0.1052, 0.3371, 0.2227], ["C", "2i", 0.1025, 0.6258, 0.7462], ["C", "2i", 0.1587, 0.3078, 0.1059], ["C", "2i", 0.2043, 0.6431, 0.9494], ["C", "2i", 0.2569, 0.6141, 0.8327], ["C", "2i", 0.2613, 0.7257, 0.49], ["C", "2i", 0.3479, 0.7393, 0.3644], ["C", "2i", 0.4007, 0.0982, 0.7159], ["C", "2i", 0.4188, 0.8649, 0.2723], ["H", "2i", 0.2242, 0.3316, 0.2891], ["H", "2i", 0.3187, 0.2771, 0.0802], ["H", "2i", 0.3209, 0.6345, 0.0187], ["H", "2i", 0.417, 0.581, 0.8089], ["O", "2i", 0.2994, 0.5231, 0.3856], ["O", "2i", 0.4477, 0.6472, 0.202], ["N", "2i", 0.3657, 0.6301, 0.3145], ["S", "2i", 0.1696, 0.5803, 0.6011], ["Cl", "2i", 0.068, 0.2766, 0.8783], ["Cl", "2i", 0.2332, 0.2026, 0.5928], ["Cl", "2i", 0.2535, 0.9682, 0.1468], ["Cl", "2i", 0.2394, 0.867, 0.5359], ["Cl", "2i", 0.3214, 0.9479, 0.8163]], "relaxed_in": "r²SCAN+rVV10", "starting_structure": "a measured one from the Crystallography Open Database"}, "values": {"mean_charges_e": {"C": 0.08, "H": 0.1, "O": -0.51, "N": 0.29, "S": 0.4, "Cl": -0.17}, "charges_of_unlike_sites_e": {"C1": 0.05, "C2": 0.0, "C3": -0.16, "C4": 0.03, "C5": 0.0, "C6": 0.0, "C7": -0.06, "C8": 0.45, "C9": 0.23, "C10": 0.24, "Cl1": -0.23, "Cl2": -0.16, "Cl3": -0.17, "Cl4": -0.13, "Cl5": -0.14}, "mean_basin_volumes_Å3": {"C": 9.8, "H": 6.7, "O": 15.9, "N": 7.1, "S": 21.9, "Cl": 29.2}}, "ground_state": {"method": "r²SCAN+rVV10", "program": "our DFT code", "energy_above_hull_meV_per_atom": 410, "magnetic_order": "none"}, "notes_on_the_results": {"notes": ["The basins leave out 2% of the cell, where the density is under 0.001 electrons per bohr³.", "The remaining notes are on the crystal's structure and ground state.", "Its volume ends 7% smaller than in the measured structure from which it began. The calculation leaves out thermal and zero-point expansion."]}, "run_times": {"this_property": ["Our DFT code, r²SCAN+rVV10 single point with Bader charges (46 atoms, 60 k-points): 40 s on 16 vCPUs (Intel Xeon)."]}}